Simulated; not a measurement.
{"material": "A free film of polar orthorhombic (Pca2₁) HfO2 with (111) faces, 3 layers of cations thick, at its crystal's own lattice, bare", "series": ["A free film of polar orthorhombic (Pca2₁) HfO2 with (111) faces, at its crystal's own lattice, bare. What changes is the thickness.", "A free film of HfO2 with faces that come from the fluorite cube's {111}, 3 layers of cations thick, at its crystal's own lattice, bare. What changes is the phase and its face.", "A free film of a compound in the phase polar orthorhombic (Pca2₁) with (111) faces, 3 layers of cations thick, at its crystal's own lattice, bare. What changes is the compound.", "A free film of polar orthorhombic (Pca2₁) HfO2 with (111) faces, 3 layers of cations thick, bare. What changes is the strain.", "A free film of polar orthorhombic (Pca2₁) HfO2 with (111) faces, 3 layers of cations thick, at its crystal's own lattice. What changes is what cancels the polarisation's bound charge.", "A free film of polar orthorhombic (Pca2₁) HfO2 with (111) faces, 3 layers of cations thick, at its crystal's own lattice, with both faces ended alike. What changes is the ending."], "method": "Plane-wave PAW DFT in VASP 6.6.1, with static nuclei and a 600 eV cutoff, on a neutral periodic film of Hf12O24 with 14 Å of vacuum and a dipole correction. It was cut from the crystal's r²SCAN+rVV10 structure (indexed on a cell of 5.225, 5.015 and 5.038 Å at 90.0°, 90.0° and 90.0°), with a face of 7.108 × 7.242 Å at 60.8°. Energies are on a 1×2 k-mesh that is shifted off Γ. Levels are on a 2×2 one with Γ, which can miss a band's edge, and so are HSE06's energies, as differences from r²SCAN+rVV10's. One-shot HSE06 is HSE06's energy and levels on r²SCAN+rVV10's orbitals, without self-consistency. There is no vibrational energy, substrate or electrode. The learned potential PET-MAD, with an electrostatic term of ours, relaxed 524 arrangements of a face on 1 cut between the layers of cations, with the inside held, and then 19 whole films. It also relaxed 1 start made from the forms that like films take at another thickness or strain, in a smaller cell or in a like compound. With steps from PET-MAD, r²SCAN+rVV10 relaxed 3 structures, and this is the lowest that keeps the phase. The others ended +0.04 and +0.25 eV from it. No larger cell was searched, and no other phase unless this film or a like one fell into it. Every atom was free, with no symmetry. The other functionals' values are single points on that structure and on its crystal's. By our own marks, a film keeps its phase if at most a twentieth of its middle layers' bonds break, as few are new, and as vectors they lie within 0.35 Å of the crystal's on average. A bond that moves by over 1.2 Å counts as broken.", "known_errors": ["r²SCAN+rVV10's bare surface energies, as means over Wulff shapes, against 17 measured on oxides, nearly all by calorimetry on powders: 28% off on average (our mark is 25%), and 7 are too large in size; the changes between them are 79% off (mark 50%), and 37 of 49 go the right way. This missed our marks. The measurements disagree too: monoclinic ZrO2 has 3.45 J/m² by its heat of solution (Radha et al., 2009), and 1.93 by that of adsorbing water (Drazin and Castro, 2015).", "r²SCAN+rVV10's shifts of the outer atoms, against 18 from diffraction on TiO2, Al2O3, MgO and ZnO: 64% off on average (our mark is 40%), and 12 are too large in size; 16 of 18 have the right sign. This missed our marks.", "The crystals' ionisation energies in HSE06, one-shot or self-consistent, against 9 from photoemission on oxides and GaN: 7% off on average (our mark is 10%), and 3 are too large in size; the changes between them are 71% off (mark 50%), and 24 of 27 go the right way. This missed our marks.", "A search with twice the effort, from another seed, found a lower form, by over 0.02 J/m², in 0 of 40 bare films that keep their phase. The largest gain was 0.00 J/m², or 0% of their mean surface energy.", "The records give the forms so found, but a film with no such start may have missed as much.", "In PBEsol, Quantum ESPRESSO's energies for each area differ from VASP's by 1.1% on average, in 82 of our bare films.", "On average over the 348 of our bare HfO2 films that had both, one-shot HSE06 differs from self-consistent HSE06 by 0.3% in the energy for each area, +0.05 eV (+0.6%) in the ionisation energy and +0.13 eV (+2.5%) in the gap.", "Another code, our DFT code, with its own PAW files, puts the polar, antipolar and tetragonal crystals' r²SCAN+rVV10 energies over the monoclinic's within 2.1 meV per cation of VASP's, and within 3.5%."], "doubts": ["Some of these results are doubtful; see the notes after them."], "thickness_at_the_crystal's_density_nm": 0.88, "r²SCAN+rVV10_phase": "Of the 53 bonds that its middle has as cut, it has broken 0, and it has made 0 new. As vectors they lie 0.15 Å from the crystal's. The coordination there is 6.7. So it keeps its phase.", "energies": {"about": "The film's energy over that of its crystal, for the area of its two faces, so it's their mean.", "excess_energy_J_per_m2": {"r²SCAN+rVV10": 1.679, "r²SCAN": 1.427, "PBEsol": 1.346, "LDA": 1.588, "one-shot HSE06": 1.29, "HSE06": 1.285, "spread_as_percent_of_the_main_value": 23}, "the_compound's_usual_phase": "monoclinic (P2₁/c)", "the_film's_energy_over_that_phase's_crystal_meV_per_cation": {"r²SCAN+rVV10": 829.4, "r²SCAN": 728.6, "PBEsol": 688.7, "LDA": 790.7, "one-shot HSE06": 674.5, "HSE06": 672.8}, "its_own_crystal's_part_of_that_meV_per_cation": {"r²SCAN+rVV10": 44.8, "r²SCAN": 61.7, "PBEsol": 60.0, "LDA": 48.6, "one-shot HSE06": 71.9, "HSE06": 72.4}}, "r²SCAN+rVV10_stress": {"about": "The film's stress beyond its crystal's, as the mean of its two faces. It's positive where a face would shrink, and x is along the cell's first axis.", "excess_stress_N_per_m": {"xx": 3.62, "yy": 3.11, "xy": 0.22}}, "r²SCAN+rVV10_polarisation": {"the_crystal's_bound_charge_by_formal_charges": "0.91 e on each face of the cell (33 μC/cm²), positive on the bottom", "cations'_mean_shift_against_the_anions_along_x_y_and_the_normal_A": {"in_the_crystal": [0.204, -0.114, -0.168], "in_the_film's_middle": [0.206, -0.094, -0.06]}, "about_that_shift": "The film's is the crystal's, plus the mean change in each middle cation's offset from the centre of the 8 anions that are its nearest in the unstrained crystal. ", "that_shift_in_the_middle_along_the_crystal's_as_percent_of_it": 76}, "levels_eV": {"the_top's_vacuum_over_the_bottom's": {"r²SCAN+rVV10": 1.19, "r²SCAN": 1.19, "PBEsol": 1.08, "LDA": 1.08, "HSE06": 1.26}, "about_the_edges": "Against the vacuum beside each face. The film's own edges are its last filled and first empty levels, wherever in the film they lie. The crystal's edges are those of the bulk, placed by the mean potential at the middle layers' cations, so they leave out surface states and confinement.", "the_film's_own_edges": {"r²SCAN+rVV10": {"top": {"ionisation_energy": 7.25, "electron_affinity": 3.41}, "bottom": {"ionisation_energy": 6.06, "electron_affinity": 2.22}, "gap": 3.84}, "one-shot HSE06": {"top": {"ionisation_energy": 7.99, "electron_affinity": 2.98}, "bottom": {"ionisation_energy": 6.8, "electron_affinity": 1.79}, "gap": 5.01}, "HSE06": {"top": {"ionisation_energy": 7.95, "electron_affinity": 3.13}, "bottom": {"ionisation_energy": 6.69, "electron_affinity": 1.87}, "gap": 4.82}}, "the_crystal's_edges": {"r²SCAN+rVV10": {"top": {"ionisation_energy": 8.01, "electron_affinity": 3.03}, "bottom": {"ionisation_energy": 6.82, "electron_affinity": 1.85}, "gap": 4.98}, "one-shot HSE06": {"top": {"ionisation_energy": 8.76, "electron_affinity": 2.53}, "bottom": {"ionisation_energy": 7.58, "electron_affinity": 1.34}, "gap": 6.23}, "HSE06": {"top": {"ionisation_energy": 8.77, "electron_affinity": 2.63}, "bottom": {"ionisation_energy": 7.5, "electron_affinity": 1.37}, "gap": 6.14}}}, "r²SCAN+rVV10_structure": {"about": "Coordinations are Hoppe's effective ones, with their weighted bond lengths. An anion's charge is Bader's, with its hydrogens'. A face's anions are those down to 1.2 Å under its outer layer of cations.", "space_group_within_0.05_A": "P1", "its_cut_leaves_two_like_faces": false, "the_crystal": {"coordination": 6.8, "bond_A": 2.131, "bader_charge_e": 2.67, "anions": ["4 O on 3 cations at 2.10 Å, -1.32 e", "4 O on 4 cations at 2.17 Å, -1.34 e"]}, "layers_of_cations_from_the_top": {"coordination": [5.7, 6.7, 5.6], "bond_A": [2.107, 2.123, 2.101], "bader_charge_e": [2.64, 2.66, 2.63]}, "spacings_between_them_A": [2.941, 2.935], "their_changes_from_the_crystal's_percent": [0.1, -0.1], "each_face's_anions_and_any_foreign_ones_inside": {"top": ["2 O on 2 cations at 1.98 Å, -1.25 e", "4 O on 3 cations at 2.13 Å, -1.33 e", "2 O on 4 cations at 2.19 Å, -1.33 e"], "bottom": ["2 O on 2 cations at 2.04 Å, -1.30 e", "4 O on 3 cations at 2.14 Å, -1.34 e", "2 O on 4 cations at 2.17 Å, -1.34 e"]}, "cell_A": [[7.108, 0.0, 0.0], [3.538, 6.319, 0.0], [0.0, 0.0, 22.0]], "fractional_positions": {"O": "0.5756 0.6398 0.6812; 0.0634 0.3249 0.6703; 0.6310 0.2266 0.6627; 0.1133 0.7004 0.6606; 0.4600 0.0155 0.6313; 0.9900 0.0472 0.6027; 0.4397 0.5436 0.5847; 0.8376 0.6364 0.5842; 0.2497 0.3192 0.5484; 0.7214 0.0114 0.5359; 0.3133 0.9031 0.5300; 0.7879 0.3651 0.5248; 0.1226 0.7062 0.4944; 0.6531 0.7260 0.4664; 0.1103 0.2257 0.4542; 0.4952 0.3158 0.4494; 0.8963 0.0203 0.4171; 0.3876 0.6862 0.3983; 0.9740 0.5798 0.3974; 0.4497 0.0398 0.3940; 0.7702 0.3994 0.3465; 0.3065 0.3830 0.3266; 0.7686 0.9044 0.3229; 0.1433 0.0010 0.3188", "Hf": "0.3041 0.3578 0.6373; 0.7835 0.3989 0.6314; 0.3186 0.8223 0.6308; 0.7931 0.9142 0.6268; 0.9843 0.0453 0.5063; 0.9724 0.5288 0.5007; 0.4629 0.5803 0.4935; 0.4505 0.0718 0.4910; 0.6560 0.7209 0.3723; 0.6118 0.2164 0.3631; 0.1254 0.2537 0.3616; 0.0923 0.7843 0.3610"}}, "notes_on_the_results": {"doubts": ["By formal charges, the crystal's polarisation and any moved ions leave over 11 μC/cm² on each face. So its energy and stress include those of the field and the changed polarisation throughout it, and aren't its faces' own."]}, "run_times": ["a crystal's r²SCAN+rVV10 relaxation in VASP, with steps from PET-MAD, 6 runs (12 atoms): 264 to 519 s each on 8 vCPUs (AMD EPYC).", "a search of the faces with the learned potential PET-MAD, 2 runs (36 atoms): 164 to 403 s each on 16 vCPUs (AMD EPYC, Intel Xeon).", "a film's r²SCAN+rVV10 relaxation in VASP, with steps from PET-MAD, 3 runs (36 atoms): 386 to 593 s each on 16 vCPUs (AMD EPYC, Intel Xeon).", "relaxations with the learned potential PET-MAD (36 atoms): 28 s on 8 vCPUs (Intel Xeon).", "a film's single points in VASP, in r²SCAN+rVV10, r²SCAN, PBEsol and the LDA, with Bader's charges by critic2 (36 atoms): 451 s on 16 vCPUs (AMD EPYC).", "a film's one-shot HSE06 single point in VASP, after one in r²SCAN+rVV10 (36 atoms): 454 s on 16 vCPUs (AMD EPYC).", "a film's HSE06 single point in VASP, after one in r²SCAN+rVV10 (36 atoms): 2,577 s on 32 vCPUs (Intel Xeon).", "a crystal's single points in VASP, in r²SCAN+rVV10, r²SCAN, PBEsol and the LDA, with Bader's charges by critic2, 2 runs (12 atoms): 207 to 257 s each on 8 vCPUs (AMD EPYC).", "a crystal's one-shot HSE06 single point in VASP, after one in r²SCAN+rVV10, 3 runs (12 atoms): 124 to 188 s each on 8 vCPUs (AMD EPYC).", "a crystal's HSE06 single point in VASP, after one in r²SCAN+rVV10, 3 runs (12 atoms): 583 to 1,121 s each on 32 vCPUs (AMD EPYC).", "a crystal's r²SCAN+rVV10 relaxation in VASP, with steps from PET-MAD, 3 runs (12 to 24 atoms): 415 to 482 s each on 16 vCPUs (AMD EPYC).", "a crystal's single points in VASP, in r²SCAN+rVV10, r²SCAN, PBEsol and the LDA, with Bader's charges by critic2 (12 atoms): 176 s on 16 vCPUs (AMD EPYC)."]}